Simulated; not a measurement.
{"formula": "Rb2PdBrCl3", "space_group": "Amm2", "property": "Bader charges", "method": {"name": "r²SCAN+rVV10, with Bader's analysis of the density", "program": "our DFT code", "known_error": "In our tests on over 100 crystals, our DFT code's and VASP's mean charges of an element differed by 0.01 e in the median, and by about 0.3 e at most, in perchlorates, where our DFT code's match a calculation with all the electrons."}, "notes": ["A Bader charge is not an oxidation state: in a salt it's usually smaller, and in an alloy it also counts how the atoms share the space.", "Our own script averages the atoms' charges, and gives any maximum of the density on a bond between two like atoms of a non-metal or metalloid to those atoms.", "The remaining notes are on the crystal's structure and ground state.", "In our tests on compounds of Rh, Ir, Pd, Pt or Au with oxygen or a halogen, the gap in r²SCAN+rVV10 was typically 30 to 50% narrower than HSE06's, which may itself be too wide."], "values": {"mean_charges_e": {"Rb": 0.86, "Pd": 0.59, "Br": -0.51, "Cl": -0.6}, "mean_basin_volumes_Å3": {"Rb": 27.0, "Pd": 22.7, "Br": 37.5, "Cl": 31.5}}, "structure": {"cell": {"a": 4.307, "b": 10.518, "c": 9.992}, "sites": [["Rb", "4d", 0, 0.2399, 0], ["Pd", "2b", 0.5, 0, 0.252], ["Br", "2b", 0.5, 0, 0.4965], ["Cl", "2b", 0.5, 0, 0.0181], ["Cl", "4e", 0.5, 0.2204, 0.2514]], "relaxed_in": "r²SCAN+rVV10", "starting_structure": "a calculated one from the Open Quantum Materials Database"}, "ground_state": {"method": "r²SCAN+rVV10", "program": "our DFT code", "energy_above_hull_meV_per_atom": 1, "magnetic_order": "none"}, "notes_on_the_results": {"notes": ["The basins leave out 8% of the cell, where the density is under 0.001 electrons per bohr³."]}, "run_times": {"this_property": ["Our DFT code, r²SCAN+rVV10 single point with Bader charges (7 atoms, 168 k-points): 21 s on 4 vCPUs (AMD EPYC)."]}}